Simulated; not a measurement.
{"formula": "Tl2NiI4Br2", "space_group": "C2/m", "property": "magnetic ground state among collinear orders", "method": {"name": "r²SCAN+U+rVV10 (U = 2.4 eV on Ni)", "program": "dft", "known_error": "On oxides and halides with a U in our tests, it told rightly whether a magnet has a net moment or is an antiferromagnet in 158 of 184, missed measured ordered moments by 0.3 μB on average, and gave an order to 10 of 11 that really have none. Its competing phases and elements may have used any of our builds. Put on one zero, their energies agreed within 0.13 meV per atom in nine of ten, but about one magnetic run in fifty ended in another state."}, "notes": ["The moments are spins alone, and a site's is that within a sphere whose radius is about 0.4 of its atom's shortest bond.", "The values with spin–orbit coupling rest on a further run, with no atom moved and the spins started along c. All the others leave it out.", "The ground state's two gaps alone don't show whether spin–orbit coupling has inverted the bands."], "caution": "Some of these results are doubtful; see the notes after them.", "values": {"magnetic_order": "antiferromagnetic", "kind_of_order_is_decided_in_this_method": true, "net_moment_μB_per_formula_unit": 0.0, "site_moments_μB": {"Ni": [1.54, -1.54], "Br": [0.04, -0.04]}, "with_spin_orbit": {"sizes_of_spin_moments_μB": {"Ni": 1.53}}, "without_it_on_the_same_k_points": {"sizes_of_spin_moments_μB": {"Ni": 1.54}}, "list_of_orders": [{"order": "the ground state's order (spins opposed in all of the Ni–Ni pairs at 6.46 Å, half at 7.51 Å and half at 7.78 Å)", "energy_meV_per_magnetic_atom": -6.9}, {"order": "spins opposed in none of the Ni–Ni pairs at 6.46 Å, none at 7.51 Å and all at 7.78 Å", "energy_meV_per_magnetic_atom": -4.6}, {"order": "spins opposed in none of the Ni–Ni pairs at 6.46 Å, all at 7.51 Å and none at 7.78 Å", "energy_meV_per_magnetic_atom": -3.5}, {"order": "spins opposed in none of the Ni–Ni pairs at 6.46 Å, all at 7.51 Å and all at 7.78 Å", "energy_meV_per_magnetic_atom": -1.6}, {"order": "parallel spins", "energy_meV_per_magnetic_atom": 0}]}, "structure": {"cell": {"a": 13.546, "b": 6.465, "c": 8.52, "beta": 126.35}, "sites": [["Tl", "4i", 0.2375, 0, 0.7898], ["Ni", "2a", 0, 0, 0], ["I", "8j", 0.0414, 0.2524, 0.2954], ["Br", "4i", 0.226, 0, 0.1537]], "relaxed_in": "r²SCAN+U+rVV10 (U = 2.4 eV on Ni)", "starting_structure": "a calculated one from the Alexandria database"}, "ground_state": {"method": "r²SCAN+U+rVV10", "program": "dft", "energy_above_hull_meV_per_atom": 79}, "notes_on_the_results": {"notes": ["By their coarse meshes of k-points, the list's energies can be several meV off.", "The crystal's relaxation moved far from the starting structure.", "Spins are opposed in all of the Ni–Ni pairs at 6.47 Å and in half at 7.50 Å. The spins form alternating (1 1 −1) layers, 5.1 Å apart. With its spins parallel, the net moment is 2.00 μB per formula unit, which counts the spin outside the spheres too.", "This is the lowest state found from ten collinear starts. The list's distances and energies, per Ni, are from rougher runs with fewer k-points, on the structure relaxed from parallel spins. With the two compared states relaxed and with the full k-points, this state lies 12.0 meV per Ni below parallel spins. The list leaves out the state without moments, which lies at +1253. In the list, the states at −4.6, −3.5, −1.6 and 0 are metals.", "The crystal comes out as a metal with its U, which suits insulators: a U favours moments, and an order of charges or orbitals that would open a gap can be missed."]}}